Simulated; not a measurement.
{"property": "XPS core-level shifts at a defect", "host": "silicon", "formula": "Si", "space_group": "Fd-3m", "defect": "Te on a site of Si next to an interstitial C", "symbol": "Te_Si–C_i(+2)", "charge": 2, "series": ["Core-level shifts of Te in silicon", "Core-level shifts of C in silicon"], "method": "Every value is calculated by DFT, and not measured, in the plane-wave PAW program VASP 6.6.1. The cell has 216 sites, on a lattice from r²SCAN in our DFT code, with one mean-value k-point, a cutoff of 410 eV and the PAW files C, Si_GW and Te_GW. The start is the lowest state of this charge in an earlier search of many sites, shapes and spins, in r²SCAN and HSE06. Its relaxation is in the meta-GGA r²SCAN, as a closed shell. That state's bonds, charges and core levels are used to choose at most three atoms, within 5.5 Å of the defect. On that structure, r²SCAN, the screened hybrid HSE06 and the GGA PBEsol give each one's binding energy as the difference of two total energies (ΔSCF), without and with a whole core hole. Its electron leaves the cell, the valence electrons relax, and the atoms and the other core electrons are held. The hole has no spin, and there is no spin–orbit coupling. Such an energy holds a constant of the PAW file, so only its shift is given, from a reference in the same supercell. Our own code aligns each cell with the perfect one by its far atoms' core levels, and takes out the potential of a charged defect's images, as Kumagai and Oba's point charges (Phys. Rev. B 89, 195205) in the crystal's calculated static permittivity. The warm-ups start from neutral atoms' density, which in a charged cell draws a harmless warning from VASP's mixer (BRMIX).", "definitions": "A positive shift is to a higher binding energy. It's that between two peaks of one sample, with one Fermi level, in the limit of few defects. A defect that moves the Fermi level also moves all the peaks together, which isn't counted. A charged defect's own potential is counted, with no screening by free carriers or by a nearby defect of the other sign. The initial-state part is from the Kohn–Sham core level in the ground state, and the screening part is the rest, which is negative where the electrons screen the hole better than at the reference. The final state is the one that an SCF with a closed shell reached, and there are no satellites, widths or intensities. Few atoms lie beside a dilute defect, so a shift doesn't show that its peak could be seen. A small v is a vacancy.", "lab_check": "This method missed its lab check, whose mark was a mean miss of 25%. On 36 shifts of a host's atom with one or two known bonds changed, r²SCAN's mean miss was 0.63 eV, or 56% of the measured shifts' mean size (59% in HSE06 and 52% in PBEsol). Of the 34 that were measured at 0.3 eV or more, it gave 33 the right sign and 1 almost no shift, but it gave the smaller shift of Si–H in silicon the wrong sign. All are lines of O, C, Si, Ge or As, so no metal's line was checked, and none was measured at a lone defect in a bulk crystal. They are of the same bond at a surface, at an interface or in a film, where its strain, screening and charge differ. Our shift was too large in 13 of the 14 where our defect was charged (mostly O–H), and too small in 15 of the 22 where it was neutral. On 6 shifts between two forms of a guest, mostly in heavily doped or implanted samples, r²SCAN's mean miss was 2.55 eV (89%), with every sign right. Most of that miss is from two shifts in SiO₂ between forms of opposite charge, which it made about 2.5 times too large.", "known_error": "In our tests in r²SCAN, a cell about twice as large moved 35 shifts at 16 charged defects by a mean 0.02 eV (1.5% of their mean size) and at most 0.08, and 12 shifts at 6 neutral ones by a mean 0.04 eV (6%) and at most 0.15, at a deep defect in silicon. A cutoff of 600 eV with harder PAW files for the light elements moved 20 shifts by a mean 0.01 eV (0.7%). Like atoms' core levels in the perfect cells differ by up to 0.04 eV, and mostly by under 0.01, so a shift of under 0.1 eV means little. Searching 61 defects again, with three times the random moves, found a lower state at 7 of their 183 stable charges (4%).", "notes": ["With one k-point, atoms that should be alike beside a deep defect in silicon can differ in their places and shifts, and the most shifted of them is the one given. ", "In our tests on a few gas molecules, the frozen core of this PAW file for Si made Si 2p shifts about 10% larger than all-electron ΔSCF's in PySCF with bonds to F or Cl, and about 20% with bonds to O."], "lines": [{"line": "Te 3d", "atom": "Te1", "which": "the defect's own Te", "neighbours_in_r²SCAN": "4 Si at 2.58 to 3.19 Å", "against": "the line of Te_Si(+2) in the same crystal", "shift_eV": {"r²SCAN": -0.7, "HSE06": -0.72, "PBEsol": -0.62}, "agreement_between_methods": "The three methods agree on the sign. They span 0.10 eV, or 15% of their mean size.", "parts_in_r²SCAN_eV": {"initial_state": -0.79, "screening": 0.09}, "alignment_and_images_included_in_r²SCAN_eV": -0.01, "reference_sites_in_r²SCAN": [{"neighbours": "4 Si at 2.62 Å"}]}, {"line": "C 1s", "atom": "C2", "which": "the defect's own C", "neighbours_in_r²SCAN": "4 Si at 1.80 to 1.95 Å", "against": "the line of C_Si(0) in the same crystal", "shift_eV": {"r²SCAN": -0.47, "HSE06": -0.48, "PBEsol": -0.44}, "agreement_between_methods": "The three methods agree on the sign. They span 0.04 eV, or 9% of their mean size.", "parts_in_r²SCAN_eV": {"initial_state": -0.54, "screening": 0.07}, "alignment_and_images_included_in_r²SCAN_eV": 0.49, "reference_sites_in_r²SCAN": [{"neighbours": "4 Si at 2.01 to 2.02 Å"}]}, {"line": "Si 2p", "atom": "Si3", "which": "the Si whose bonds the defect changes most, or one of several such, which is on or near a site of its own, 1.8 Å from the nearest part of the defect", "neighbours_in_r²SCAN": "1 C at 1.80 Å and 2 Si at 2.28 to 2.32 Å", "against": "the line of Si in the perfect crystal", "no_value": {"r²SCAN": "With the core hole, the far atoms feel about half of the usual charge or less, by a rough test of ours. So unless a filled defect level is only polarised, the valence band may have given the defect much of an electron, leaving a hole spread over the cell, whose energy this cell can't give."}}], "structure_in_r²SCAN": {"shape": "One Te lies on a 4-fold site of Si, with 4 Si at 2.58 to 3.19 Å. One C lies between the sites, with 4 Si at 1.80 to 1.95 Å. Those two atoms are 4.81 Å apart.", "largest_force_eV_per_Å": 0.03, "triplet_above_the_closed_shell_at_this_structure_and_k_point_eV": 0.83, "nearest_and_most_shifted_atoms": {"columns": "atom, x, y and z (Å from the defect's middle), and initial-state shift (eV; C 1s, Si 2p and Te 3d) from its own site in the perfect crystal, or for one of the defect's own atoms from its reference", "rows": ["Te1 -1.394 0.760 1.803 -0.79", "C2 1.395 -0.760 -1.803 -0.54", "Si3 3.160 -0.593 -2.096 +1.25", "Si4 0.419 -0.974 -0.174 +0.78", "Si5 1.038 -1.756 -3.420 +0.99", "Si6 1.125 1.010 -1.028 +0.93", "Si7 -2.946 -0.591 3.361 +1.01", "Si8 0.009 2.332 3.310 +1.11", "Si9 -2.918 2.334 0.403 +1.11", "Si10 -0.197 -3.380 -2.281 +0.32", "Si11 -1.524 -1.963 -0.961 +0.41", "Si12 4.288 -2.015 -0.722 +0.38", "Si13 -0.132 -0.458 -4.975 +0.36", "Si14 -0.191 2.350 -2.343 +0.42", "Si15 4.072 0.895 -3.630 +0.61", "Si16 2.726 -3.314 0.485 +0.45", "Si17 2.676 2.162 0.394 +0.75"]}, "references": {"C_Si(0)": "One C lies on a 4-fold site of Si, with 4 Si at 2.01 to 2.02 Å.", "Te_Si(+2)": "One Te lies on a 4-fold site of Si, with 4 Si at 2.62 Å."}, "primitive_cell_Å": ["0.0000 2.7221 -2.7221", "-2.7221 -2.7221 0.0000", "0.0000 2.7221 2.7221"], "supercell_matrix": [[-3, -6, -3], [-3, 0, 3], [-3, 0, -3]], "nearest_image_Å": 16.3}, "run_times": ["r²SCAN relaxation in VASP, with core levels and a triplet's single point, 2 runs (216 to 217 atoms): 1,312 to 1,792 s each on 16 vCPUs (AMD EPYC).", "r²SCAN relaxation of the perfect cell in VASP, with core levels and Bader charges (216 atoms): 645 s on 16 vCPUs (AMD EPYC).", "r²SCAN relaxation in VASP, with core levels, a triplet's single point and Bader charges (216 atoms): 1,351 s on 16 vCPUs (AMD EPYC).", "r²SCAN single point in VASP, and its Bader charges in critic2 (216 atoms): 600 s on 16 vCPUs (AMD EPYC).", "r²SCAN single points without a core hole and with each, in VASP, from a semilocal warm-up, 4 runs (216 to 217 atoms): 750 to 1,853 s each on 16 vCPUs (AMD EPYC).", "HSE06 single point without a core hole, in VASP, from a semilocal warm-up, 4 runs (216 to 217 atoms): 1,360 to 2,080 s each on 16 vCPUs (AMD EPYC).", "HSE06 single point with a core hole, in VASP, from a semilocal warm-up, 5 runs (216 to 217 atoms): 1,322 to 2,444 s each on 16 vCPUs (AMD EPYC).", "PBEsol single points without a core hole and with each, in VASP, from a semilocal warm-up, 4 runs (216 to 217 atoms): 412 to 953 s each on 16 vCPUs (AMD EPYC, Intel Xeon).", "PBEsol single point without a core hole, in VASP, from a semilocal warm-up (216 atoms): 205 s on 16 vCPUs (AMD EPYC)."]}